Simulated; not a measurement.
{"material": "amorphous SiO₂/largely crystalline HfO₂ with an oxide layer of 75% Li and 25% V", "family": "dipole layers between amorphous silica and largely crystalline hafnia", "design": {"dopant": "V", "codopant": "Li", "share": 75}, "added_cations_1e14_per_cm2": {"Li": 5.44, "V": 1.81}, "method": "Learned potentials made this structure. NEP89 quenched the two films, and PET-MAD relaxed them, and then, with every mass set to 25 u, melted the middle of the stack at 5000 K, held it at 3200 K for 4.5 ps, cooled it to 1400 K in 9 ps and then to 100 K, and relaxed it. r²SCAN at 500 eV (PAW, Γ point, dipole correction) then relaxed it for up to 12 steps, towards 0.12 eV/Å. Atoms tagged 0 stayed where the potentials put them, and those tagged 2 moved as one body. The undoped stacks' and crystalline oxides' values were calculated beforehand in the DFT code, with the same PAW files. A threshold shift is the vacuum step of a blank, which is the same stack with a layer of HfO₂, less this stack's.", "check_against_measurements": "This method missed its check: for six elements, differences between mean shifts were 0.32 V off, where 0.25 was allowed and predicting no change gives 0.44. That supports a large change's direction, and not its size. The other quantities are unchecked. No measured shift was compared for Li. No measured shift was compared for V.", "limits": "There is no silicon channel, gate metal or fixed charge, and the layer was put at the interface by hand. The potentials have no explicit long-range electrostatics. PET-MAD's energies favour large dipoles more than r²SCAN's do, so it probably exaggerates differences between layers. The slab's free faces can set its gap. The melt's height is fixed by an assumed volume for each oxide, which the added thickness mostly repeats.", "note": "This is one small glass. Its step scatters from glass to glass by 0.6 to 1.2 V, depending on the layer, so only the mean of many is a prediction. A state's shares are as the DFT code divides it among the atoms, and another division would give other shares.", "zero_of_the_shifts": "The blank only adds HfO₂ to HfO₂, which should shift nothing, yet its vacuum step lies 0.26 ± 0.05 V from that of the stack with no layer, for an unknown cause. So the zero of these shifts is unsure by about that much, and those from the blank were mostly more negative than the measured ones.", "threshold_shift_of_all_cells_V": {"mean": -0.813, "standard_error": 0.087, "cells": 126, "mean_from_the_stack_with_no_layer": -0.547}, "r2SCAN": {"vacuum_step_hafnia_less_silica_eV": 0.511, "slab_gap_eV": 2.719, "highest_filled_state_shares": {"O": 0.96, "Si": 0.0, "Hf": 0.04, "Li": 0.0, "V": 0.0}, "lowest_empty_state_shares": {"O": 0.28, "Si": 0.0, "Hf": 0.04, "Li": 0.01, "V": 0.67}, "threshold_shift_V": -1.308, "largest_force_left_eV_per_angstrom": 0.071, "dopants": {"Li": {"effective_coordination_number": 3.7, "oxygen_bond_angstrom": 2.004, "share_of_its_oxygens_on_Si": 0.05, "share_of_its_oxygens_on_Hf": 0.85}, "V": {"effective_coordination_number": 3.83, "oxygen_bond_angstrom": 1.709, "share_of_its_oxygens_on_Si": 0.0, "share_of_its_oxygens_on_Hf": 0.75}}, "Si_O_Si_bridges": 48, "oxygens_on_one_Si": 0, "O_O_bonds": 0}, "structure_from_the_learned_potentials": {"cell_angstrom": [10.5, 10.5, 28.0], "elements": "O Si O O Si O O O Si O O O Si Si O O Si O O Si Si Si O O O O O O O Si Si O O Si O Si Si O Si O O O O O O O Si O O Si O Si O Si O Si O O O Si O O O Si O O Si Si O O O O O O Hf O O Hf O Hf O Hf O O Hf O O O O O O Hf O O Hf Hf O O Hf O Hf O O O O O O Hf Hf Hf O Hf O Hf Hf O Hf O O O O Hf O O O Hf Hf O O Hf O O O Hf O O Hf O O O Hf O O O O Li Li O O V Li O O Li O Li Li O O V", "tags": "1110100111100111100000000110110111001101000010001111101001101001000010112221222212112121221121211111221121111122211211221122122112221211122212211111111111111111", "positions_angstrom": [[9.502, 9.566, 10.303], [9.783, 9.62, 11.9], [5.989, 6.198, 9.065], [5.727, 4.44, 7.286], [4.167, 8.233, 11.652], [9.86, 3.636, 5.886], [4.069, 10.345, 7.625], [7.604, 7.945, 10.48], [0.765, 1.677, 11.776], [6.884, 3.924, 9.69], [5.675, 8.107, 12.324], [3.89, 1.062, 5.282], [5.192, 7.603, 6.07], [6.134, 1.26, 10.824], [0.934, 4.728, 9.918], [3.244, 5.726, 9.079], [1.648, 6.006, 9.191], [2.062, 2.992, 5.635], [9.553, 6.292, 6.044], [6.739, 4.906, 8.444], [4.602, 10.347, 6.08], [10.162, 10.208, 6.512], [0.714, 2.523, 7.823], [4.682, 3.587, 5.198], [3.867, 2.398, 7.541], [8.341, 9.246, 12.657], [2.237, 1.266, 12.301], [0.279, 1.008, 5.715], [8.945, 2.321, 9.235], [8.522, 8.673, 9.334], [3.622, 2.554, 5.921], [1.38, 7.295, 10.157], [4.818, 1.679, 11.679], [7.005, 8.828, 11.715], [6.201, 0.14, 6.247], [4.479, 6.776, 8.914], [1.346, 7.303, 11.784], [0.686, 1.489, 10.186], [4.22, 1.172, 8.567], [3.206, 0.958, 9.81], [7.399, 4.626, 5.31], [4.439, 8.884, 5.372], [8.222, 4.952, 7.757], [5.248, 6.187, 5.276], [5.703, 1.385, 9.251], [1.017, 6.368, 7.752], [5.783, 4.693, 5.694], [9.318, 7.638, 8.38], [10.46, 5.027, 15.469], [0.19, 4.573, 11.365], [3.723, 9.767, 11.812], [3.488, 0.793, 11.403], [9.265, 7.269, 14.113], [8.778, 4.847, 6.211], [6.064, 1.352, 16.509], [7.301, 9.563, 6.75], [8.658, 9.953, 5.971], [0.598, 3.23, 12.179], [2.909, 7.387, 12.29], [10.303, 7.266, 7.136], [7.392, 2.185, 11.364], [10.142, 0.188, 8.066], [4.367, 7.405, 7.441], [8.166, 3.215, 10.331], [7.586, 9.566, 8.353], [0.325, 8.695, 6.482], [10.347, 1.604, 8.834], [0.586, 2.57, 6.207], [9.092, 4.31, 11.086], [6.732, 8.081, 6.348], [6.53, 10.236, 11.093], [4.319, 7.885, 10.081], [8.757, 9.433, 20.787], [5.258, 6.71, 20.987], [1.758, 8.184, 22.372], [1.835, 8.147, 16.826], [3.5, 1.788, 22.796], [0.004, 0.348, 21.266], [5.251, 4.181, 20.79], [0.004, 5.597, 21.273], [5.578, 4.35, 16.554], [5.26, 8.184, 22.377], [3.252, 8.164, 18.915], [10.357, 0.331, 18.955], [7.006, 0.346, 21.273], [10.288, 5.527, 19.027], [7.003, 1.786, 22.801], [5.257, 9.539, 17.734], [0.008, 9.479, 22.739], [1.756, 6.71, 20.984], [7.265, 8.144, 18.777], [8.533, 6.526, 18.438], [1.754, 1.46, 20.98], [8.403, 4.862, 17.162], [8.752, 2.933, 22.377], [0.012, 4.25, 17.307], [2.001, 0.485, 16.719], [1.033, 2.674, 17.823], [5.394, 1.123, 18.513], [5.24, 7.009, 17.092], [1.752, 2.932, 22.374], [7.011, 9.48, 22.75], [6.488, 6.246, 14.733], [7.722, 3.834, 14.708], [3.507, 7.04, 22.796], [1.716, 5.43, 17.447], [4.005, 2.79, 18.551], [5.234, 4.312, 18.621], [7.395, 3.058, 16.532], [8.937, 8.949, 15.129], [0.004, 1.785, 22.797], [3.505, 5.597, 21.271], [8.756, 6.71, 20.985], [1.495, 7.121, 18.471], [0.062, 0.9, 16.994], [8.754, 1.463, 20.984], [8.605, 5.725, 15.122], [10.059, 7.988, 18.655], [3.51, 9.482, 22.748], [0.009, 7.038, 22.801], [6.026, 1.07, 13.916], [8.718, 9.618, 18.743], [5.263, 9.431, 20.791], [5.256, 1.459, 20.987], [6.728, 5.757, 19.176], [8.758, 8.184, 22.374], [7.005, 5.595, 21.275], [6.658, 2.864, 18.476], [3.559, 0.332, 19.069], [3.505, 0.346, 21.27], [6.995, 4.228, 22.751], [1.762, 9.431, 20.787], [10.477, 10.197, 15.078], [5.252, 2.934, 22.376], [7.097, 0.332, 19.226], [9.287, 2.453, 16.651], [3.22, 9.562, 17.338], [8.746, 4.183, 20.793], [7.009, 7.036, 22.802], [1.752, 4.181, 20.79], [5.21, 7.699, 18.995], [10.497, 4.228, 22.747], [3.5, 4.231, 22.748], [10.159, 0.638, 12.356], [8.789, 10.162, 16.871], [7.059, 2.655, 13.395], [6.596, 8.352, 16.731], [4.089, 10.029, 15.326], [0.51, 8.616, 12.265], [5.709, 0.135, 15.211], [2.345, 1.697, 18.708], [3.721, 5.905, 14.995], [8.47, 7.346, 16.514], [2.408, 4.064, 18.756], [3.796, 5.677, 19.187], [1.843, 6.024, 15.617], [1.852, 10.296, 14.855], [6.903, 9.369, 15.135], [0.602, 5.903, 12.215], [5.182, 5.895, 15.726]]}, "structure_after_r2SCAN": {"cell_angstrom": [10.5, 10.5, 28.0], "elements": "O Si O O Si O O O Si O O O Si Si O O Si O O Si Si Si O O O O O O O Si Si O O Si O Si Si O Si O O O O O O O Si O O Si O Si O Si O Si O O O Si O O O Si O O Si Si O O O O O O Hf O O Hf O Hf O Hf O O Hf O O O O O O Hf O O Hf Hf O O Hf O Hf O O O O O O Hf Hf Hf O Hf O Hf Hf O Hf O O O O Hf O O O Hf Hf O O Hf O O O Hf O O Hf O O O Hf O O O O Li Li O O V Li O O Li O Li Li O O V", "tags": "1110100111100111100000000110110111001101000010001111101001101001000010112221222212112121221121211111221121111122211211221122122112221211122212211111111111111111", "positions_angstrom": [[9.462, 9.482, 10.394], [9.716, 9.474, 12.017], [5.981, 6.19, 9.058], [5.727, 4.44, 7.286], [4.104, 8.191, 11.623], [9.86, 3.636, 5.886], [4.069, 10.345, 7.625], [7.545, 7.862, 10.41], [0.72, 1.572, 11.814], [6.863, 3.899, 9.67], [5.602, 8.009, 12.271], [3.89, 1.062, 5.282], [5.192, 7.603, 6.07], [6.181, 1.162, 10.775], [0.942, 4.668, 9.918], [3.238, 5.72, 9.068], [1.634, 5.966, 9.2], [2.062, 2.992, 5.635], [9.553, 6.292, 6.044], [6.739, 4.906, 8.444], [4.602, 10.347, 6.08], [10.162, 10.208, 6.512], [0.714, 2.523, 7.823], [4.682, 3.587, 5.198], [3.867, 2.398, 7.541], [8.252, 9.0, 12.683], [2.246, 1.292, 12.271], [0.279, 1.008, 5.715], [8.945, 2.349, 9.148], [8.506, 8.65, 9.351], [3.622, 2.554, 5.921], [1.328, 7.232, 10.181], [4.894, 1.589, 11.711], [6.949, 8.697, 11.678], [6.201, 0.14, 6.247], [4.479, 6.776, 8.914], [1.313, 7.193, 11.808], [0.612, 1.399, 10.216], [4.22, 1.172, 8.567], [3.224, 1.027, 9.823], [7.399, 4.626, 5.31], [4.439, 8.884, 5.372], [8.222, 4.952, 7.757], [5.248, 6.187, 5.276], [5.711, 1.33, 9.224], [1.017, 6.368, 7.752], [5.783, 4.693, 5.694], [9.318, 7.638, 8.38], [9.792, 4.11, 15.464], [0.161, 4.488, 11.357], [3.628, 9.716, 11.719], [3.493, 0.773, 11.412], [8.494, 6.38, 14.03], [8.778, 4.847, 6.211], [5.45, 0.353, 16.52], [7.301, 9.563, 6.75], [8.658, 9.953, 5.971], [0.492, 3.128, 12.173], [2.882, 7.313, 12.273], [10.303, 7.266, 7.136], [7.442, 2.062, 11.254], [10.142, 0.188, 8.066], [4.367, 7.405, 7.441], [8.151, 3.175, 10.294], [7.586, 9.566, 8.353], [0.325, 8.695, 6.482], [10.347, 1.604, 8.834], [0.586, 2.57, 6.207], [9.071, 4.287, 11.023], [6.732, 8.081, 6.348], [6.526, 10.135, 11.074], [4.28, 7.892, 10.046], [8.131, 8.323, 20.832], [4.632, 5.6, 21.031], [1.132, 7.075, 22.416], [1.262, 7.025, 16.882], [2.874, 0.679, 22.84], [-0.622, -0.762, 21.31], [4.625, 3.071, 20.834], [-0.622, 4.487, 21.317], [4.926, 3.368, 16.601], [4.634, 7.074, 22.421], [2.674, 7.068, 18.994], [9.729, -0.709, 19.002], [6.38, -0.764, 21.318], [9.664, 4.44, 19.048], [6.378, 0.676, 22.846], [4.678, 8.525, 17.74], [-0.618, 8.37, 22.784], [1.13, 5.6, 21.029], [6.659, 7.09, 18.795], [7.919, 5.475, 18.476], [1.128, 0.351, 21.024], [7.777, 3.864, 17.175], [8.126, 1.823, 22.421], [-0.61, 3.235, 17.281], [1.379, -0.618, 16.889], [0.407, 1.646, 17.81], [4.811, 0.049, 18.546], [4.558, 6.029, 17.131], [1.126, 1.822, 22.418], [6.385, 8.37, 22.794], [5.81, 5.308, 14.782], [6.998, 2.901, 14.747], [2.881, 5.93, 22.84], [1.101, 4.354, 17.472], [3.385, 1.696, 18.537], [4.578, 3.225, 18.67], [6.788, 2.083, 16.567], [8.339, 8.019, 15.162], [-0.622, 0.676, 22.842], [2.88, 4.487, 21.315], [8.131, 5.601, 21.03], [0.912, 6.012, 18.544], [-0.565, -0.105, 17.051], [8.129, 0.353, 21.028], [7.943, 4.804, 15.113], [9.455, 6.913, 18.693], [2.884, 8.373, 22.792], [-0.617, 5.928, 22.845], [5.136, 0.17, 13.939], [8.129, 8.56, 18.789], [4.637, 8.321, 20.835], [4.63, 0.349, 21.032], [6.079, 4.716, 19.2], [8.133, 7.074, 22.418], [6.379, 4.486, 21.319], [6.044, 1.826, 18.496], [2.973, -0.756, 19.124], [2.879, -0.763, 21.314], [6.369, 3.119, 22.795], [1.136, 8.322, 20.831], [9.906, 9.249, 15.129], [4.626, 1.824, 22.42], [6.496, -0.742, 19.27], [8.669, 1.457, 16.619], [2.638, 8.46, 17.449], [8.12, 3.073, 20.837], [6.383, 5.926, 22.846], [1.126, 3.071, 20.835], [4.646, 6.617, 19.082], [9.871, 3.118, 22.791], [2.875, 3.122, 22.792], [10.196, 0.472, 12.451], [8.179, 9.15, 16.922], [5.802, 2.008, 13.595], [5.964, 7.373, 16.723], [3.443, 8.996, 15.396], [0.426, 8.436, 12.36], [5.026, -0.822, 15.231], [1.806, 0.574, 18.499], [3.074, 4.899, 15.018], [7.869, 6.372, 16.522], [1.718, 2.916, 18.832], [3.138, 4.576, 19.227], [1.244, 5.131, 15.72], [1.286, 9.221, 15.06], [6.322, 8.503, 15.091], [0.602, 5.785, 12.233], [4.52, 4.911, 15.78]]}, "run_times": ["melt and quench of 2 cells with the learned potential PET-MAD, 64 runs (160 atoms): 2,052 to 5,844 s each on 4 vCPUs (AMD EPYC, Intel Xeon).", "r²SCAN relaxation, 127 runs (160 atoms): 99 to 671 s each on 16 vCPUs (AMD EPYC, Intel Xeon).", "HSE06 single point, 4 runs (160 atoms): 463 to 882 s each on 16 vCPUs (AMD EPYC, Intel Xeon)."]}